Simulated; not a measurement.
{"formula": "WO2", "space_group": "P2_1/c", "property": "a structure, formation energy and energy above competing phases from up to four learned potentials", "method": {"name": "a look by learned potentials, starting from the crystal as relaxed in r²SCAN+U (U = 3 eV on W)", "program": "UPET 0.3.1; MACE 0.3.16; ASE 3.30", "run_in": "the learned potential PET-OMATPES", "as_run": ["Learned potentials relaxed the crystal again, with its symmetry kept, so the structure and all values here come from their relaxations and not from DFT's. They give no moments and no gap. This is PET-OMATPES's structure."], "in_general": "Up to four learned potentials, and not DFT, relax the crystal, its elements and its likeliest competing phases: PET-MAD 1.6 and PET-OMATPES, which learned r²SCAN, and PET-OMat and MACE-MPA-0, which learned PBE. The first that suits it gives the values. None has dispersion or tells magnetic orders apart. For nine in ten dense, nonmagnetic crystals, volume was within 1% of r²SCAN's, and energy above competing phases within 25 meV per atom. ASE relaxes each structure, and our own scripts compare their energies. A gas is taken as a solid, with a fixed correction to r²SCAN's gas in the potentials that learned that functional."}, "notes": ["potential | learned from | space group | volume (Å³ per atom) | formation energy (eV per atom) | height above the lowest mixture (meV per atom) | height above the formula's lowest other listed structure (meV per atom)", "PET-OMATPES learned plain r²SCAN, with no Hubbard U and no fitted references, so its energies aren't on the scale of a ground state in r²SCAN+U.", "Fixed settings of the potentials' relaxations of a crystal and its competing phases, unless a run says otherwise: BFGS moves the atoms and the cell together, in steps of up to 0.15 Å, until the forces are under 0.003 eV/Å or ten energies in a row lie within 0.04 meV per atom. It stops after 300 steps, or fewer in a cell of over 20 atoms, and has then settled only if its energy moved by under 2 meV per atom in the last fifth of those steps."], "caution": "Some of these results are doubtful; see the notes after them.", "structure": {"cell": {"a": 5.622, "b": 4.896, "c": 5.686, "beta": 118.9}, "sites": [["W", "4e", 0.236, 0.0082, 0.2211], ["O", "4e", 0.1076, 0.7167, 0.3765], ["O", "4e", 0.3938, 0.1987, 0.5923]], "relaxed_in": "r²SCAN+U (U = 3 eV on W)", "starting_structure": "a guess that was made from an entry of the Crystallography Open Database, and that a learned potential may have relaxed"}, "values": {"volume_in_a_learned_potential_at_its_own_relaxed_structure_in_Å³_per_atom": 11.16, "formation_energy_in_a_learned_potential_at_its_own_relaxed_structures_in_eV_per_atom": -2.004, "energy_above_competing_phases_in_a_learned_potential_at_its_own_relaxed_structures_in_meV_per_atom": 42}, "notes_on_the_results": {"notes": ["Learned potentials relaxed the crystal again, with its symmetry kept, so the structure and all values here come from their relaxations and not from DFT's. They give no moments and no gap. This is PET-OMATPES's structure.", "Relaxed WO₂: space group P2_1/c, 12 atoms in the primitive cell, 11.16 Å³ per atom, 10.71 g/cm³", "{\"group\": \"P2_1/c\", \"cell\": {\"a\": 5.58, \"b\": 4.926, \"c\": 5.684, \"beta\": 121.05}, \"sites\": [[\"W\", \"4e\", 0.2287, 0.0083, 0.2137], [\"O\", \"4e\", 0.1125, 0.7229, 0.3778], [\"O\", \"4e\", 0.3913, 0.2008, 0.5919]]}", "Neighbours: W has 6 O at 1.97 to 2.09 Å and 1 W at 2.45 Å [WO₆ octahedron, angles 83 to 105°]. O1 has 3 W (1 at 1.97, 1 at 2.00 and 1 at 2.02 Å). O2 has 3 W (1 at 2.00, 1 at 2.08 and 1 at 2.09 Å).", "PET-OMATPES | r²SCAN | P2_1/c | 11.16 | −2.004 | 42 | −7", "PET-OMat | PBE | P2_1/c | 12.38 | not given | not given | −77", "MACE-MPA-0 | PBE | P4_2/mnm | 12.52 | not given | not given | −71", "Each potential's energies are on its own scale. It relaxed the elements too, and the listed phases that were likeliest to compete: 8 compounds of other formulas and one other structure of this formula. In PET-OMATPES the energy above these competing phases is 42 meV per atom, which is the height above the mixture.", "PET-MAD is left out, since it learned from calculations without spin. PET-OMat and MACE-MPA-0 learned the oxides and fluorides of W with a Hubbard U and the metal without, so those energies can't be compared. Given the above, the following numbers count as no result, and can be far off. PET-MAD gave a volume of 11.08 Å³ per atom, a formation energy of −2.091 eV per atom, a height of 13 meV per atom above the lowest mixture and a height of 0 meV per atom above the formula's lowest other listed structure. PET-OMat gave a formation energy of 0.015 eV per atom and a height of 499 meV per atom above the lowest mixture. MACE-MPA-0 gave a formation energy of −0.007 eV per atom and a height of 401 meV per atom above the lowest mixture.", "In PET-OMATPES and PET-MAD, the lowest mixture is 91% W₁₇O₄₇ (from the Materials Project, space group P2/m) and 9% elemental W (space group Im-3m), by atoms. In PET-OMat and MACE-MPA-0, it is 90% W₂₅O₇₃ (from the Materials Project, space group P2/m, relaxed from P2/c) and 10% elemental W (space group Im-3m), by atoms. In each potential, the formula's lowest other listed structure is WO₂ (from the Materials Project, space group Pnma).", "Relaxing the crystal took 18 steps in PET-OMATPES (from PET-MAD's result), 29 steps in PET-OMat and 23 steps in MACE-MPA-0."]}, "run_times": {"this_calculation": ["The learned potentials MACE-MPA-0, PET-MAD, PET-OMat and PET-OMATPES, relaxation in each, 13 runs: from 24 s (12 atoms) to 2.1 min (116 atoms) on 4 vCPUs, summing to 14 min.", "The learned potentials MACE-MPA-0, PET-MAD, PET-OMat and PET-OMATPES, relaxation in each (196 atoms): 4.3 min on 16 vCPUs (AMD EPYC).", "Together these used 2.0 vCPU-hours."]}}